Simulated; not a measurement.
{"material": "amorphous Sn₆₅Hf₂₁Ge₁₄ oxide", "family": "amorphous oxide semiconductors", "design": {"base": "Sn", "second": "Hf", "second_percent": 21, "third": "Ge", "third_percent": 14, "fourth": null, "fourth_percent": 0}, "nominal_atomic_percent": {"Ge": 4.67, "Hf": 7.0, "O": 66.67, "Sn": 21.67}, "method": "One cell of this glass, which learned potentials quenched from the melt and DFT then relaxed. One cell's values scatter about the glass's. Springs kept the hot anions from pairing. So fast a quench leaves more disorder than a real glass has, and the composition may really crystallise or unmix. VASP then calculated the cells in r²SCAN+rVV10 at one k-point, without spin. A cell counts as relaxed if no force is over 0.15 eV/Å. A learned potential proposes how the ions follow a strain or a field, and directions in which it slides are pinned. That can leave one cell's modulus a fifth too high. The moduli are Voigt's averages, an upper bound. Neighbours are counted within 1.32 times the cation's usual distance to its three nearest anions, and their means are over the cations. The mean bond length averages each kind of bond's median. The formation energy is from the elements' crystals and molecules, whose runs had their own cutoff and k-meshes, with no correction. The electrons' responses are plain r²SCAN's. The spectrum is of independent electrons on a finer mesh, with the empty bands raised by HSE06's shift. Tauc's line is fitted where α is 30,000 to 200,000 per cm, and no gap is given where it ends well below the cells' lowest transitions. The index is at 633 nm, from ε∞ in a finite field, with that spectrum's dispersion.", "check_against_measurements": {"summary": "Against measurements on dense films and bulk glasses of oxides and oxynitrides, this method's mean error, and its root-mean-square error in a change, were: density 1% low and 5% (45 cases); Young's modulus 18% low and 21% (29 cases); index 1% high and 3% (34 cases); dielectric constant κ 3% low and 37% (76 cases); Tauc gap 13% low and 23% (31 cases, and 1 with no value). Over amorphous materials of all sorts, they were 1% high and 2% for 50 bond lengths, and 1% high and 13% for 53 coordination numbers. No formation energy or thermal conductivity was compared.", "properties": {"density": {"bar": "met", "least_change_taken_as_resolved": "12%"}, "Young's modulus": {"bar": "missed, with an error in a change of 21% (23% among films), against a bar of 11% and 64% for predicting no change", "least_change_taken_as_resolved": "26%"}, "refractive index": {"bar": "missed, with an error in a change of 4.1% among films, against a bar of 3.5% and 19% for predicting no change", "least_change_taken_as_resolved": "7%"}, "dielectric constant κ": {"bar": "missed, with an error in a change of 37% (45% among films), against a bar of 15% and 90% for predicting no change", "least_change_taken_as_resolved": "57%"}, "mean bond length": {"bar": "missed, with an error in a change of 2.7% among films, against a bar of 2% and 22% for predicting no change", "least_change_taken_as_resolved": "4%"}, "mean coordination number": {"bar": "missed, with an error in a change of 13% (15% among films), against a bar of 10% and 69% for predicting no change", "least_change_taken_as_resolved": "17%"}}}, "atoms_in_the_cell": {"Ge": 4, "Hf": 7, "O": 66, "Sn": 22}, "density_g_per_cm3": 7.028, "youngs_modulus_gpa": 152.972, "mean_coordination": 6.061, "mean_bond_length_angstrom": 2.067, "formation_energy_ev_per_atom": -2.134, "static_dielectric_constant": 17.356, "refractive_index": 2.053, "tauc_gap_ev": 3.088, "bulk_modulus_gpa": 129.525, "shear_modulus_gpa": 58.693, "electronic_dielectric_constant": 4.052, "hse06_gap_between_levels_at_gamma_ev": 2.752, "failures": [], "structure_from_the_learned_potential": {"cubic_cell_side_angstrom": 10.738, "positions_angstrom": {"Ge": [[8.568, 4.72, 3.811], [8.236, 0.896, 9.649], [3.5, 3.658, 1.784], [2.117, 0.559, 8.799]], "Hf": [[3.572, 7.411, 8.99], [7.263, 3.261, 6.652], [8.145, 0.784, 4.77], [6.64, 6.028, 9.726], [0.154, 4.291, 1.879], [0.608, 8.873, 3.481], [9.749, 9.156, 7.28]], "O": [[8.207, 2.468, 0.095], [6.5, 1.614, 5.638], [4.188, 10.686, 5.12], [5.725, 2.488, 7.843], [1.102, 1.945, 8.854], [2.781, 0.515, 7.153], [0.445, 10.091, 1.762], [9.439, 10.27, 3.581], [3.998, 1.133, 9.165], [9.067, 10.567, 6.141], [6.147, 7.185, 5.333], [0.803, 2.154, 5.539], [1.833, 8.016, 10.08], [8.913, 5.797, 9.931], [0.081, 3.704, 10.657], [5.137, 4.193, 2.191], [5.746, 4.558, 5.944], [5.783, 7.108, 8.165], [1.24, 6.94, 4.499], [7.502, 8.517, 2.043], [2.375, 10.721, 10.5], [9.637, 0.396, 0.005], [0.627, 10.121, 8.591], [4.875, 6.91, 2.822], [9.805, 7.694, 2.858], [2.001, 8.107, 2.301], [8.488, 4.94, 5.765], [0.036, 7.192, 7.78], [7.047, 8.051, 10.354], [1.527, 4.83, 6.233], [8.885, 2.562, 5.561], [9.877, 8.27, 10.449], [1.706, 10.623, 4.118], [10.662, 6.126, 1.026], [6.573, 0.184, 9.921], [8.159, 7.927, 7.98], [2.647, 8.503, 7.405], [1.908, 5.681, 9.355], [6.889, 9.795, 4.423], [8.826, 4.234, 2.019], [7.989, 1.534, 2.655], [3.752, 5.255, 4.444], [3.492, 8.237, 4.848], [7.026, 3.766, 3.713], [7.442, 4.888, 8.068], [8.489, 10.209, 8.606], [5.292, 1.915, 0.707], [10.333, 4.55, 4.011], [4.721, 6.611, 10.531], [4.808, 9.543, 1.554], [3.223, 2.148, 2.599], [6.218, 4.119, 10.346], [7.661, 6.243, 3.619], [2.21, 4.83, 2.262], [3.44, 3.663, 8.232], [7.068, 6.116, 1.065], [3.421, 6.23, 7.195], [0.591, 8.97, 5.771], [3.156, 3.493, 0.051], [8.394, 2.239, 8.363], [4.604, 9.138, 9.46], [3.614, 2.564, 5.511], [10.484, 4.135, 8.026], [5.728, 9.966, 7.075], [0.374, 2.249, 2.53], [8.902, 7.81, 5.668]], "Sn": [[5.719, 7.82, 1.218], [8.203, 8.346, 3.905], [0.244, 6.682, 9.763], [3.637, 4.422, 6.334], [6.903, 3.057, 1.605], [2.886, 6.735, 3.355], [2.431, 9.79, 5.837], [4.588, 0.006, 0.04], [1.999, 1.85, 4.069], [0.665, 9.615, 10.594], [1.57, 6.916, 6.488], [5.727, 5.401, 3.973], [9.771, 0.811, 1.973], [4.75, 1.176, 6.626], [1.625, 3.758, 9.215], [9.071, 3.818, 9.475], [5.301, 9.001, 5.315], [10.543, 3.774, 5.985], [8.808, 7.177, 1.089], [7.523, 6.552, 6.697], [6.623, 9.153, 8.724], [4.803, 2.933, 9.621]]}}, "structure_relaxed_by_dft": {"cubic_cell_side_angstrom": 10.716, "positions_angstrom": {"Ge": [[8.551, 4.706, 3.812], [8.221, 0.911, 9.624], [3.501, 3.639, 1.772], [2.109, 0.554, 8.777]], "Hf": [[3.564, 7.391, 8.973], [7.254, 3.25, 6.631], [8.115, 0.782, 4.741], [6.637, 6.006, 9.712], [0.155, 4.271, 1.878], [0.601, 8.854, 3.483], [9.725, 9.14, 7.264]], "O": [[8.17, 2.479, 0.061], [6.478, 1.607, 5.629], [4.177, 10.668, 5.096], [5.728, 2.477, 7.832], [1.097, 1.945, 8.824], [2.765, 0.52, 7.124], [0.459, 10.072, 1.77], [9.424, 10.242, 3.571], [3.991, 1.119, 9.129], [9.033, 10.542, 6.117], [6.121, 7.168, 5.319], [0.808, 2.138, 5.524], [1.833, 8.006, 10.053], [8.894, 5.797, 9.905], [0.069, 3.691, 10.626], [5.128, 4.196, 2.191], [5.741, 4.567, 5.951], [5.778, 7.054, 8.134], [1.235, 6.932, 4.499], [7.484, 8.511, 2.04], [2.371, 10.714, 10.493], [9.629, 0.414, 0.006], [0.623, 10.096, 8.573], [4.863, 6.907, 2.819], [9.789, 7.672, 2.856], [1.978, 8.073, 2.279], [8.475, 4.935, 5.769], [0.028, 7.183, 7.769], [7.03, 8.029, 10.333], [1.527, 4.817, 6.215], [8.871, 2.558, 5.517], [9.853, 8.266, 10.444], [1.711, 10.597, 4.105], [10.639, 6.106, 1.023], [6.558, 0.198, 9.91], [8.139, 7.911, 7.973], [2.641, 8.497, 7.396], [1.9, 5.679, 9.323], [6.863, 9.775, 4.4], [8.797, 4.211, 2.015], [7.973, 1.531, 2.632], [3.74, 5.232, 4.431], [3.476, 8.207, 4.836], [7.004, 3.756, 3.73], [7.442, 4.852, 8.075], [8.473, 10.195, 8.588], [5.268, 1.917, 0.718], [10.322, 4.547, 4.002], [4.708, 6.591, 10.507], [4.787, 9.527, 1.564], [3.229, 2.124, 2.585], [6.193, 4.114, 10.34], [7.65, 6.235, 3.614], [2.2, 4.806, 2.258], [3.437, 3.661, 8.213], [7.054, 6.089, 1.073], [3.42, 6.224, 7.178], [0.573, 8.959, 5.755], [3.145, 3.479, 0.039], [8.394, 2.236, 8.314], [4.603, 9.116, 9.452], [3.618, 2.556, 5.502], [10.471, 4.133, 7.998], [5.698, 9.93, 7.059], [0.379, 2.25, 2.515], [8.868, 7.79, 5.67]], "Sn": [[5.704, 7.807, 1.214], [8.186, 8.327, 3.9], [0.241, 6.68, 9.75], [3.638, 4.417, 6.322], [6.894, 3.067, 1.594], [2.874, 6.711, 3.338], [2.42, 9.762, 5.826], [4.574, 0.011, 0.05], [2.035, 1.837, 4.079], [0.668, 9.602, 10.581], [1.564, 6.896, 6.487], [5.714, 5.398, 3.964], [9.763, 0.809, 1.972], [4.74, 1.159, 6.627], [1.622, 3.753, 9.196], [9.052, 3.82, 9.43], [5.279, 8.983, 5.286], [10.525, 3.759, 5.966], [8.788, 7.157, 1.094], [7.482, 6.533, 6.699], [6.619, 9.15, 8.713], [4.798, 2.918, 9.596]]}}, "run_times": ["melt and quench on the learned potential PET-MAD-S 1.6 (with VASP's single points, to correct its pressure), 6 runs (99 to 102 atoms): 3,122 to 4,733 s each on 16 vCPUs (AMD EPYC).", "r²SCAN+rVV10 relaxation in VASP, 6 runs (99 to 102 atoms): 658 to 5,388 s each on 16 vCPUs (AMD EPYC, Intel Xeon).", "r²SCAN response to a field in VASP, 4 runs (99 to 102 atoms): 1,119 to 2,655 s each on 16 vCPUs (AMD EPYC, Intel Xeon).", "r²SCAN+rVV10 force constants in VASP, 4 runs (99 to 102 atoms): 1,283 to 1,520 s each on 16 vCPUs (AMD EPYC, Intel Xeon).", "r²SCAN+rVV10 elastic constants in VASP, 6 runs (99 to 102 atoms): 2,081 to 3,079 s each on 16 vCPUs (AMD EPYC, Intel Xeon).", "HSE06 levels in VASP, 4 runs (99 to 102 atoms): 302 to 406 s each on 16 vCPUs (AMD EPYC).", "r²SCAN optical spectrum in VASP, 4 runs (99 to 102 atoms): 1,898 to 2,774 s each on 16 vCPUs (AMD EPYC, Intel Xeon)."]}